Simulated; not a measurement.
{"formula": "BaLaMnNbO6", "space_group": "P1", "property": "lattice thermal conductivity", "of": {"temperature_K": 600}, "method": {"name": "the phonons' Boltzmann equation with three-phonon, four-phonon and isotope scattering but none by spins, and wave-like tunnelling between branches, on forces from r²SCAN+U", "program": "The DFT code, phono3py 4.13 and FourPhonon 1.3, with our own scripts for the force constants", "known_error": "In our tests near 300 K, some in PBEsol, crystals that were too anharmonic for this method or had imaginary modes came out at 0.3 to 4 times the measured value."}, "notes": ["The crystal is taken as perfectly ordered, and any mixing of its elements on one kind of site, as in a solid solution, would usually lower the conductivity, and greatly if their masses differ widely.", "The forces are those of the antiferromagnetic state that was calculated, at 0 K. Heat that the spins carry is left out, and so is their scattering of phonons. That scattering would lower the lattice's part, above all where the spins are disordered. In our test at 300 K, MnF₂, MnO and MnTe, and NiO and Fe₂O₃ with a U, came out at 0.7 to 1.4 times their measured conductivities, but Cr₂O₃ at 3.4 times.", "An element's sites are numbered in the order in which the structure lists them.", "Wavevectors q are in the reciprocal axes of the conventional cell.", "The remaining notes are on the crystal's structure and ground state.", "In our tests on oxides of divalent Mn or Ni, the gap in r²SCAN with a U was mostly too narrow, by up to 1.8 eV.", "r²SCAN+U can choose the wrong magnetic order, or give one to a crystal that really has none."], "caution": "Some of these results are doubtful; see the notes after them.", "structure": {"cell": {"a": 5.767, "b": 5.76, "c": 5.759, "alpha": 90.42, "beta": 119.45, "gamma": 119.49}, "sites": [["Ba", "1a", 0, 0, 0], ["La", "1a", 0.0035, 0.5163, 0.4869], ["Mn", "1a", 0.5026, 0.2529, 0.75], ["Nb", "1a", 0.5025, 0.7498, 0.2528], ["O", "1a", 0.0226, 0.5321, 0.0577], ["O", "1a", 0.4651, 0.5467, 0.5311], ["O", "1a", 0.4629, 0.9168, 0.95], ["O", "1a", 0.4957, 0.4598, 0.0626], ["O", "1a", 0.5923, 0.0866, 0.4827], ["O", "1a", 0.984, 0.9446, 0.4821]], "relaxed_in": "r²SCAN+U (U = 1.7 eV on Mn)", "starting_structure": "a calculated one from the Alexandria database"}, "values": {"conductivity_W_per_m_K": null}, "ground_state": {"method": "r²SCAN+U", "program": "dft", "energy_above_hull_meV_per_atom": 21, "magnetic_order": "antiferromagnetic"}, "notes_on_the_results": {"notes": ["The conductivity isn't settled, since at 600 K the calculated widths of its phonons are on average 9.9% of their frequencies, and we trust this perturbation theory only up to 8%. The fitted force constants give no imaginary phonon.", "The solution itself came to 1.66 W/(m K), as a mean over directions. That and the figures below may be far off, and count as no values. In our tests, crystals that were too anharmonic mostly came out at 0.4 to 0.9 times their measured conductivities, but CuI at 4 times. The force constants were fitted to the forces in 142 randomly displaced supercells, with Born charges found by perturbation theory with PBEsol+U, on the crystal as relaxed in that, with a U of 3.9 eV on Mn.", "By direction, the solution came to 1.77 W/(m K) along a, 1.56 along b and 1.60 along c, and its principal values are 1.50, 1.61 and 1.86. The lowest lies 42° from the normal to a and b.", "The heat capacity is 2.87 MJ/(m³ K). In displacements as large as classical thermal motion's, the cubic forces are 21% of the harmonic ones. The strongest bonds set that figure, which says little of a loosely held atom. Over all the modes, most of which carry little heat, the phonons' widths are on average 9.9% of their frequencies. Four-phonon collisions make 11% of the scattering of those that carry the heat.", "Half of the heat is carried by phonons below 49 cm⁻¹, and nine tenths below 193, in a spectrum that reaches 734 and whose widest gap runs from 674 to 713. Half is carried by free paths of over 14 nm, in modes that hold 0.28% of the heat capacity. Half is carried by phonons that are faster than 2.9 km/s, and half by those that live longer than 4.3 ps. These medians follow whichever modes still carry the heat, so more scattering can raise them.", "By frequency, in steps of 50 cm⁻¹ from zero, the shares of the heat are 52, 29, 4, 5, 3, 1 and 1%, with 4% above 350. By branch, counted from the lowest at each wavevector, the first 6 carry 16, 29, 34, 1, 1 and 2%, and the other 24 together 16%.", "These are the 8 modes with the largest shares of the heat on this mesh of 729 wavevectors, each with its number of equivalent wavevectors, its frequency, speed and lifetime, and their joint share: branch 3 at q = (1/9, 0, −1/9), ×2, 49 cm⁻¹, 6.0 km/s, 11 ps, 6.0%; branch 3 at q = (0, 1/9, 0), ×2, 47 cm⁻¹, 5.7 km/s, 9.0 ps, 4.4%; branch 3 at q = (1/9, −1/9, 0), ×2, 46 cm⁻¹, 5.7 km/s, 8.7 ps, 4.1%; branch 3 at q = (0, 0, 1/9), ×2, 45 cm⁻¹, 5.5 km/s, 9.3 ps, 4.1%; branch 3 at q = (1/9, 0, 0), ×2, 53 cm⁻¹, 5.6 km/s, 6.6 ps, 2.9%; branch 2 at q = (0, 1/9, −1/9), ×2, 32 cm⁻¹, 3.4 km/s, 18 ps, 2.9%; branch 2 at q = (−1/9, 1/9, 1/9), ×2, 30 cm⁻¹, 3.1 km/s, 17 ps, 2.2%; branch 3 at q = (−1/9, 1/9, 1/9), ×2, 50 cm⁻¹, 5.2 km/s, 4.8 ps, 1.8%. The modes nearest Γ also stand for the longer waves that the mesh misses, so their shares, and those of the lowest frequencies, depend on the mesh.", "It would be 8% higher without four-phonon scattering, the same with one isotope of each element, and 1% lower by relaxation times, which treat every collision as resisting the flow. Tunnelling between modes gives 38% of it, or 0.64 W/(m K), which is left out of the shares of the heat above. Our own correction for the longest sound waves, which phono3py's mesh samples poorly, gives 13% of the conductivity. In grains of 100 nm, whose walls scatter every phonon, it is 1.45 W/(m K), or 87% as much. That includes 0.64 W/(m K) of tunnelling, which was calculated again with the walls' scattering added to the modes' widths. Of the heat in those grains, tunnelling aside, half is carried below 53 cm⁻¹ and nine tenths below 226, and the lowest three branches carry 75%. With tunnelling, the conductivity within such a grain is 1.55 W/(m K) along a, 1.38 along b and 1.39 along c. Tunnelling isn't calculated again for the mean values without four-phonon scattering and with one isotope of each element, but is held at 0.64 W/(m K).", "By the fitted force constants, the lowest optical mode at Γ is 107 cm⁻¹, with 60% of its kinetic energy on O (15% on O1 and 14% on O6), 29% on La and 10% on Ba; and the lowest mode of the waves that double the cell, at q = (1/2, 1/2, 1/2), is 43 cm⁻¹, with 58% of its kinetic energy on La and 30% on O. A mode can be low because its atoms are heavy, so these shares needn't show which atom is held most loosely.", "At 600 K its phonons are strongly damped. Heat then also shifts their frequencies, which is left out, and can change the value by a third or more.", "A separate calculation of its harmonic spectrum, by frozen waves, found no imaginary mode at its own wavevectors.", "The remaining notes are on the crystal's structure and ground state.", "In rougher runs, whose k-points may differ, another magnetic order lies only 1.7 meV per Mn above the one that is given, and has a gap in r²SCAN+U that is about 0.4 eV narrower."]}, "run_times": {"this_property": ["Drawing of randomly displaced supercells: 5 s on 4 vCPUs (AMD EPYC).", "r²SCAN+U single point, 146 runs (spin-polarised): from 12 s (60 atoms, 6 k-points) to 1.7 min (100 atoms, 6 k-points) on 16 vCPUs, summing to 85 min.", "PBEsol+U single point (20 atoms, 32 k-points, spin-polarised): 25 s on 4 vCPUs (Intel Xeon).", "PBEsol+U single point (20 atoms, 168 k-points, spin-polarised): 28 s on 16 vCPUs (AMD EPYC).", "PBEsol+U relaxation (20 atoms, 32 k-points, spin-polarised, 6 steps): 34 s on 16 vCPUs (Intel Xeon).", "PBEsol+U single point with band energies, 3 runs (20 atoms, 168 k-points, spin-polarised): from 42 s (bands at 15 k-points) to 62 s (bands at 146 k-points) on 16 vCPUs, summing to 2.6 min.", "PBEsol+U DFPT permittivity and Born charges with their ground state (20 atoms, 60 k-points, further k-points of its own for the field's response, spin-polarised): 1.9 min on 16 vCPUs (AMD EPYC).", "phono3py and FourPhonon, phonon Boltzmann transport with three-phonon scattering and randomly sampled four-phonon processes, after a fit of force constants to given forces (10 atoms, 729 three-phonon q-points): 13 min on 16 vCPUs (AMD EPYC).", "Together these used 28 vCPU-hours."]}}